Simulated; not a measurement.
{"series": "Ions by the loss of X from Zr(NMe2)3X, in the gas", "what_changes": "the ligand X", "about": "These values are gathered from the members' own records, and the series may have further members that aren't given here. A pair of members is compared in the methods that have both. The methods disagree on it if two put it in opposite orders, each by more than any stated margin, and it's otherwise too close to tell if one is within that margin. Signs are counted likewise. A percentage is null where the mean size is within the margin. Agreement between methods doesn't show that they're right.", "quantities": [{"quantity": "the threshold at 0 K of dissociative attachment, with the electron on what is lost, in eV", "methods_and_checks": ["A threshold is the least energy that an electron has to bring for the parts at rest, with no barrier or resonance calculated, and a negative one means that the step gives out energy. Single points in PySCF, in a triple-zeta basis with diffuse functions (quadruple zeta for CCSD(T)), on ωB97X-D3(BJ) structures, with a shared spin–orbit shift and, unless the value is vertical, zero-point energy. A member may never have been made. Each ion has the lowest form that any start reached. Other isomers weren't searched for, and may lie lower. Thresholds of attachment aren't checked against measurements."], "members": [{"member": "e⁻ + ZrCp(NMe2)3 → Zr(NMe2)3 + Cp⁻ (X = Cp)", "ωB97M-V": 2.41, "PBE0-D3(BJ)": 2.28, "r²SCAN-D4": 2.18, "B2GP-PLYP-D3(BJ)": 2.48}, {"member": "e⁻ + Zr(vinyl)(NMe2)3 → Zr(NMe2)3 + C2H3⁻ (X = vinyl, vinyl)", "ωB97M-V": 2.91, "PBE0-D3(BJ)": 2.93, "r²SCAN-D4": 2.84, "B2GP-PLYP-D3(BJ)": 3.04}, {"member": "e⁻ + Zr(SiH3)(NMe2)3 → Zr(NMe2)3 + SiH3⁻ (X = SiH3, silyl)", "ωB97M-V": 1.48, "PBE0-D3(BJ)": 1.51, "r²SCAN-D4": 1.42, "B2GP-PLYP-D3(BJ)": 1.71}, {"member": "e⁻ + Zr(GeH3)(NMe2)3 → Zr(NMe2)3 + GeH3⁻ (X = GeH3, germyl)", "ωB97M-V": 1.29, "PBE0-D3(BJ)": 1.31, "r²SCAN-D4": 1.21, "B2GP-PLYP-D3(BJ)": 1.56}, {"member": "e⁻ + Zr(NCO)(NMe2)3 → Zr(NMe2)3 + NCO⁻ (X = NCO, isocyanato)", "ωB97M-V": 1.98, "PBE0-D3(BJ)": 1.97, "r²SCAN-D4": 1.95, "B2GP-PLYP-D3(BJ)": 2.07}, {"member": "e⁻ + Zr(NHMe)(NMe2)3 → Zr(NMe2)3 + NHMe⁻ (X = NHMe, methylamido)", "ωB97M-V": 3.61, "PBE0-D3(BJ)": 3.57, "r²SCAN-D4": 3.47, "B2GP-PLYP-D3(BJ)": 3.68}, {"member": "e⁻ + Zr(NMe2)4 → Zr(NMe2)3 + NMe2⁻ (X = NMe2, dimethylamido)", "ωB97M-V": 3.32, "PBE0-D3(BJ)": 3.24, "r²SCAN-D4": 3.11, "B2GP-PLYP-D3(BJ)": 3.41}, {"member": "e⁻ + Zr(NMe2)3(OSiH3) → Zr(NMe2)3 + SiH3O⁻ (X = OSiH3, siloxo)", "ωB97M-V": 2.71, "PBE0-D3(BJ)": 2.62, "r²SCAN-D4": 2.55, "B2GP-PLYP-D3(BJ)": 2.81}, {"member": "e⁻ + Zr(NMe2)3(SMe) → Zr(NMe2)3 + SMe⁻ (X = SMe, methanethiolato)", "ωB97M-V": 2.05, "PBE0-D3(BJ)": 2.08, "r²SCAN-D4": 2.02, "B2GP-PLYP-D3(BJ)": 2.22}, {"member": "e⁻ + Zr(NMe2)3(O2CH) → Zr(NMe2)3 + O2CH⁻ (X = O2CH, formato)", "ωB97M-V": 2.28, "PBE0-D3(BJ)": 2.12, "r²SCAN-D4": 2.13, "B2GP-PLYP-D3(BJ)": 2.32}], "agreement": {"margin": 0.05, "all methods": {"on_each_member's_sign": {"agree": 10, "disagree": 0}, "on_each_pair's_order": {"agree": 43, "disagree": 0, "too_close_to_tell": 2}}, "PBE0-D3(BJ) against ωB97M-V": {"on_each_member's_sign": {"agree": 10, "disagree": 0}, "on_each_pair's_order": {"agree": 44, "disagree": 0, "too_close_to_tell": 1}, "mean_difference": -0.041, "mean_absolute_difference_as_percent_of_the_mean_size": 2.5, "mean_absolute_difference_in_changes_between_members_as_percent_of_their_mean_size": 9.2}, "r²SCAN-D4 against ωB97M-V": {"on_each_member's_sign": {"agree": 10, "disagree": 0}, "on_each_pair's_order": {"agree": 44, "disagree": 0, "too_close_to_tell": 1}, "mean_difference": -0.116, "mean_absolute_difference_as_percent_of_the_mean_size": 4.8, "mean_absolute_difference_in_changes_between_members_as_percent_of_their_mean_size": 9.5}, "B2GP-PLYP-D3(BJ) against ωB97M-V": {"on_each_member's_sign": {"agree": 10, "disagree": 0}, "on_each_pair's_order": {"agree": 45, "disagree": 0}, "mean_difference": 0.126, "mean_absolute_difference_as_percent_of_the_mean_size": 5.2, "mean_absolute_difference_in_changes_between_members_as_percent_of_their_mean_size": 9.4}}}, {"quantity": "the threshold at 0 K of dissociative ionisation, in eV", "methods_and_checks": ["A threshold is the least energy that an electron has to bring for the parts at rest, with no barrier or resonance calculated, and a negative one means that the step gives out energy. Single points in PySCF, in a triple-zeta basis with diffuse functions (quadruple zeta for CCSD(T)), on ωB97X-D3(BJ) structures, with a shared spin–orbit shift and, unless the value is vertical, zero-point energy. A member may never have been made. Each ion has the lowest form that any start reached. Other isomers weren't searched for, and may lie lower. The check that follows covers only the members that are marked as within it. On 16 measured thresholds of dissociative ionisation (of halomethanes, three hydrides and three carbonyls), ωB97M-V is off by a mean of 0.25 eV (2.1%), which passes the limit of 3% that was set beforehand, as do its trends."], "members": [{"member": "e⁻ + ZrCp(NMe2)3 → Zr(NMe2)3⁺ + Cp + 2 e⁻ (X = Cp)", "ωB97M-V": 9.36, "PBE0-D3(BJ)": 9.15, "r²SCAN-D4": 9.02, "B2GP-PLYP-D3(BJ)": 9.38}, {"member": "e⁻ + Zr(vinyl)(NMe2)3 → Zr(NMe2)3⁺ + C2H3 + 2 e⁻ (X = vinyl, vinyl)", "ωB97M-V": 8.78, "PBE0-D3(BJ)": 8.6, "r²SCAN-D4": 8.45, "B2GP-PLYP-D3(BJ)": 8.71}, {"member": "e⁻ + Zr(SiH3)(NMe2)3 → Zr(NMe2)3⁺ + SiH3 + 2 e⁻ (X = SiH3, silyl)", "ωB97M-V": 8.09, "PBE0-D3(BJ)": 7.97, "r²SCAN-D4": 7.84, "B2GP-PLYP-D3(BJ)": 8.02}, {"member": "e⁻ + Zr(GeH3)(NMe2)3 → Zr(NMe2)3⁺ + GeH3 + 2 e⁻ (X = GeH3, germyl)", "ωB97M-V": 8.09, "PBE0-D3(BJ)": 8.02, "r²SCAN-D4": 7.94, "B2GP-PLYP-D3(BJ)": 8.15}, {"member": "e⁻ + Zr(NCO)(NMe2)3 → Zr(NMe2)3⁺ + NCO + 2 e⁻ (X = NCO, isocyanato)", "ωB97M-V": 10.63, "PBE0-D3(BJ)": 10.53, "r²SCAN-D4": 10.45, "B2GP-PLYP-D3(BJ)": 10.73}, {"member": "e⁻ + Zr(NHMe)(NMe2)3 → Zr(NMe2)3⁺ + NHMe + 2 e⁻ (X = NHMe, methylamido)", "ωB97M-V": 9.17, "PBE0-D3(BJ)": 8.98, "r²SCAN-D4": 8.87, "B2GP-PLYP-D3(BJ)": 9.1}, {"member": "e⁻ + Zr(NMe2)4 → Zr(NMe2)3⁺ + NMe2 + 2 e⁻ (X = NMe2, dimethylamido)", "ωB97M-V": 8.96, "PBE0-D3(BJ)": 8.78, "r²SCAN-D4": 8.66, "B2GP-PLYP-D3(BJ)": 8.94}, {"member": "e⁻ + Zr(NMe2)3(OSiH3) → Zr(NMe2)3⁺ + SiH3O + 2 e⁻ (X = OSiH3, siloxo)", "ωB97M-V": 11.04, "PBE0-D3(BJ)": 10.82, "r²SCAN-D4": 10.78, "B2GP-PLYP-D3(BJ)": 11.08}, {"member": "e⁻ + Zr(NMe2)3(SMe) → Zr(NMe2)3⁺ + SMe + 2 e⁻ (X = SMe, methanethiolato)", "ωB97M-V": 9.02, "PBE0-D3(BJ)": 8.92, "r²SCAN-D4": 8.87, "B2GP-PLYP-D3(BJ)": 9.02}, {"member": "e⁻ + Zr(NMe2)3(O2CH) → Zr(NMe2)3⁺ + O2CH + 2 e⁻ (X = O2CH, formato)", "ωB97M-V": 10.95, "PBE0-D3(BJ)": 10.6, "r²SCAN-D4": 10.49, "B2GP-PLYP-D3(BJ)": 11.0}], "agreement": {"margin": 0.05, "all methods": {"on_each_member's_sign": {"agree": 10, "disagree": 0}, "on_each_pair's_order": {"agree": 42, "disagree": 0, "too_close_to_tell": 3}}, "PBE0-D3(BJ) against ωB97M-V": {"on_each_member's_sign": {"agree": 10, "disagree": 0}, "on_each_pair's_order": {"agree": 44, "disagree": 0, "too_close_to_tell": 1}, "mean_difference": -0.172, "mean_absolute_difference_as_percent_of_the_mean_size": 1.8, "mean_absolute_difference_in_changes_between_members_as_percent_of_their_mean_size": 7.2}, "r²SCAN-D4 against ωB97M-V": {"on_each_member's_sign": {"agree": 10, "disagree": 0}, "on_each_pair's_order": {"agree": 42, "disagree": 0, "too_close_to_tell": 3}, "mean_difference": -0.272, "mean_absolute_difference_as_percent_of_the_mean_size": 2.9, "mean_absolute_difference_in_changes_between_members_as_percent_of_their_mean_size": 8.9}, "B2GP-PLYP-D3(BJ) against ωB97M-V": {"on_each_member's_sign": {"agree": 10, "disagree": 0}, "on_each_pair's_order": {"agree": 44, "disagree": 0, "too_close_to_tell": 1}, "mean_difference": 0.004, "mean_absolute_difference_as_percent_of_the_mean_size": 0.5, "mean_absolute_difference_in_changes_between_members_as_percent_of_their_mean_size": 5.7}}}, {"quantity": "the threshold at 0 K of dissociative attachment, with the electron on what remains, in eV", "methods_and_checks": ["A threshold is the least energy that an electron has to bring for the parts at rest, with no barrier or resonance calculated, and a negative one means that the step gives out energy. Single points in PySCF, in a triple-zeta basis with diffuse functions (quadruple zeta for CCSD(T)), on ωB97X-D3(BJ) structures, with a shared spin–orbit shift and, unless the value is vertical, zero-point energy. A member may never have been made. Each ion has the lowest form that any start reached. Other isomers weren't searched for, and may lie lower. Thresholds of attachment aren't checked against measurements."], "members": [{"member": "e⁻ + ZrCp(NMe2)3 → Zr(NMe2)3⁻ + Cp (X = Cp)", "ωB97M-V": 4.12, "PBE0-D3(BJ)": 3.93, "r²SCAN-D4": 3.81, "B2GP-PLYP-D3(BJ)": 4.11}, {"member": "e⁻ + Zr(vinyl)(NMe2)3 → Zr(NMe2)3⁻ + C2H3 (X = vinyl, vinyl)", "ωB97M-V": 3.53, "PBE0-D3(BJ)": 3.38, "r²SCAN-D4": 3.24, "B2GP-PLYP-D3(BJ)": 3.43}, {"member": "e⁻ + Zr(SiH3)(NMe2)3 → Zr(NMe2)3⁻ + SiH3 (X = SiH3, silyl)", "ωB97M-V": 2.84, "PBE0-D3(BJ)": 2.75, "r²SCAN-D4": 2.63, "B2GP-PLYP-D3(BJ)": 2.74}, {"member": "e⁻ + Zr(GeH3)(NMe2)3 → Zr(NMe2)3⁻ + GeH3 (X = GeH3, germyl)", "ωB97M-V": 2.84, "PBE0-D3(BJ)": 2.81, "r²SCAN-D4": 2.73, "B2GP-PLYP-D3(BJ)": 2.88}, {"member": "e⁻ + Zr(NCO)(NMe2)3 → Zr(NMe2)3⁻ + NCO (X = NCO, isocyanato)", "ωB97M-V": 5.38, "PBE0-D3(BJ)": 5.31, "r²SCAN-D4": 5.24, "B2GP-PLYP-D3(BJ)": 5.45}, {"member": "e⁻ + Zr(NHMe)(NMe2)3 → Zr(NMe2)3⁻ + NHMe (X = NHMe, methylamido)", "ωB97M-V": 3.92, "PBE0-D3(BJ)": 3.76, "r²SCAN-D4": 3.65, "B2GP-PLYP-D3(BJ)": 3.83}, {"member": "e⁻ + Zr(NMe2)4 → Zr(NMe2)3⁻ + NMe2 (X = NMe2, dimethylamido)", "ωB97M-V": 3.71, "PBE0-D3(BJ)": 3.56, "r²SCAN-D4": 3.45, "B2GP-PLYP-D3(BJ)": 3.67}, {"member": "e⁻ + Zr(NMe2)3(OSiH3) → Zr(NMe2)3⁻ + SiH3O (X = OSiH3, siloxo)", "ωB97M-V": 5.79, "PBE0-D3(BJ)": 5.6, "r²SCAN-D4": 5.57, "B2GP-PLYP-D3(BJ)": 5.8}, {"member": "e⁻ + Zr(NMe2)3(SMe) → Zr(NMe2)3⁻ + SMe (X = SMe, methanethiolato)", "ωB97M-V": 3.77, "PBE0-D3(BJ)": 3.7, "r²SCAN-D4": 3.65, "B2GP-PLYP-D3(BJ)": 3.74}, {"member": "e⁻ + Zr(NMe2)3(O2CH) → Zr(NMe2)3⁻ + O2CH (X = O2CH, formato)", "ωB97M-V": 5.7, "PBE0-D3(BJ)": 5.38, "r²SCAN-D4": 5.27, "B2GP-PLYP-D3(BJ)": 5.72}], "agreement": {"margin": 0.05, "all methods": {"on_each_member's_sign": {"agree": 10, "disagree": 0}, "on_each_pair's_order": {"agree": 42, "disagree": 0, "too_close_to_tell": 3}}, "PBE0-D3(BJ) against ωB97M-V": {"on_each_member's_sign": {"agree": 10, "disagree": 0}, "on_each_pair's_order": {"agree": 44, "disagree": 0, "too_close_to_tell": 1}, "mean_difference": -0.142, "mean_absolute_difference_as_percent_of_the_mean_size": 3.4, "mean_absolute_difference_in_changes_between_members_as_percent_of_their_mean_size": 7.4}, "r²SCAN-D4 against ωB97M-V": {"on_each_member's_sign": {"agree": 10, "disagree": 0}, "on_each_pair's_order": {"agree": 42, "disagree": 0, "too_close_to_tell": 3}, "mean_difference": -0.236, "mean_absolute_difference_as_percent_of_the_mean_size": 5.7, "mean_absolute_difference_in_changes_between_members_as_percent_of_their_mean_size": 9.1}, "B2GP-PLYP-D3(BJ) against ωB97M-V": {"on_each_member's_sign": {"agree": 10, "disagree": 0}, "on_each_pair's_order": {"agree": 44, "disagree": 0, "too_close_to_tell": 1}, "mean_difference": -0.023, "mean_absolute_difference_as_percent_of_the_mean_size": 1.2, "mean_absolute_difference_in_changes_between_members_as_percent_of_their_mean_size": 5.6}}}]}